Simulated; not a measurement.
{"formula": "YCoCuGe2", "space_group": "I-4m2", "property": "magnetocrystalline anisotropy and orbital moments", "method": {"name": "r²SCAN with spin–orbit coupling, in the projected form, by second variation, summed by tetrahedra", "program": "dft", "known_error": "On 20 ferromagnetic metals in our tests, given their measured structures and orders, it had the measured easy direction for 16 and the anisotropy constant within a factor of two for 10, but another order can reverse its sign. r²SCAN has no unique form for spins that can tilt. On 60 random magnets with small cells, in the DFT code but with smearing, older PAW data and coarser k-meshes, the spin–orbit part in its multicollinear form, which we trust less, differed from the projected form's by a median of 21%, and had the other sign for 6. In the projected form, second variation came within 10% of self-consistent runs for 56 of the 58 of those that had both."}, "notes": ["The anisotropy field is 2K/M, the magnetic hardness is √(K/μ₀M²), and the bound on the energy product is for a coercivity as large as that field.", "The anisotropy is for 0 K, and includes the dipolar energy. We haven't tested the orbital moments against measurements.", "The remaining notes are on the crystal's structure and ground state.", "r²SCAN puts the magnetic metals Cr, Fe and Co too low in energy beside many of their compounds, so one that has been made can seem unstable, most of all where that element is among its competing phases.", "r²SCAN can give a metal moments that are too large, or that the real one lacks, and can choose the wrong order."], "caution": "The crystal's structure or ground state is in some doubt; see the notes after the results.", "values": {"anisotropy_constant_MJ_per_m3": 0.1, "anisotropy_energy_meV_per_magnetic_atom": 0.053, "easy_axis": "c", "direction_is_clear_of_the_k_point_error": true, "anisotropy_field_T": 1.1, "magnetic_hardness_parameter": 1.59, "bound_on_the_energy_product_kJ_per_m3": 10, "spin_magnetisation_T": 0.23, "orbital_moments_μB": {"spins along c": {"Y": 0.003, "Co": 0.076, "Cu": 0.005}, "spins along a": {"Y": 0.008, "Co": 0.07, "Cu": 0.001}}}, "structure": {"cell": {"a": 4.007, "c": 10.214}, "sites": [["Y", "2a", 0, 0, 0], ["Co", "2c", 0, 0.5, 0.25], ["Cu", "2d", 0, 0.5, 0.75], ["Ge", "4e", 0, 0, 0.378]], "relaxed_in": "r²SCAN", "starting_structure": "a calculated one from the Alexandria database"}, "ground_state": {"method": "r²SCAN", "program": "dft", "energy_above_hull_meV_per_atom": 25, "magnetic_order": "ferromagnetic", "kind_of_order_is_decided_in_this_method": false}, "notes_on_the_results": {"notes": ["Spin–orbit coupling is added to the collinear state by second variation. In r²SCAN the spin moments within atomic spheres are Co 1.50, Cu 0.07 μB.", "The easy axis is c. Spins at right angles to it, along a, cost 0.053 meV per magnetic atom more, so K = 0.103 MJ/m³, to within about 0.005 from the k-points and how they are summed.", "In meV per magnetic atom, the energy along a less that along c is made of +0.059 from spin–orbit coupling in second variation with smearing, −0.002 from removing the smearing and −0.004 from the dipolar fields between the atoms (without a sample's shape). Half the change in each element's spin–orbit energy is Y −0.004, Co +0.061, Cu +0.000, Ge +0.001. That splits what two elements cause together equally between them, and would add up to the first part if second order were exact.", "Orbital moments are means over a site's atoms, projected on orthogonalised (Löwdin) atomic orbitals, in second variation, and positive where parallel to the atom's spin.", "The dipolar part is summed over the spin density of the run without spin–orbit coupling. It leaves out each atom's field on itself, taking an atom to be all the points that lie nearest to it. With touching spheres as the atoms, it would be −0.005 meV per magnetic atom, in place of −0.004.", "In its projected form, r²SCAN sees the spin density only along the direction that is being tested, so a tilt of the spins away from that direction has no exchange field.", "The finest k-mesh has 4,096 points. The directions' energies are summed on it by tetrahedra, which have no smearing but converge more slowly with the k-mesh. The density, the spin and orbital moments and the elements' shares have a Gaussian smearing of 0.1 eV. The PAW data and the cutoff, of 561 eV, are the defaults of the DFT code.", "The remaining notes are on the crystal's structure and ground state.", "The magnetic order is undecided, since the lowest states are too close to rank with confidence."]}, "run_times": {"this_property": ["r²SCAN single point (5 atoms, 512 k-points, spin-polarised): 49 s on 4 vCPUs (Intel Xeon).", "NumPy and SciPy, dipolar sum over the spin density: 5 s on 4 vCPUs (Intel Xeon).", "r²SCAN single point with force-theorem magnetic anisotropy, continued from the converged state, 2 runs (5 atoms, 512 k-points, spin-polarised): 61 s and 4.7 min (4,096-point k-mesh for the non-self-consistent bands) on 4 vCPUs (Intel Xeon).", "Together these used 26 vCPU-minutes."]}}